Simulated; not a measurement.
{"formula": "Li2HgGeSe4", "space_group": "I-42m", "property": "spin–orbit splittings at the band edges", "method": {"name": "r²SCAN with spin–orbit coupling", "program": "dft", "known_error": "In our tests on 11 semiconductors with no atom heavier than tellurium, r²SCAN's split-off energies were typically 5% under the measured ones (in Carrier and Wei, arXiv:cond-mat/0403409), while its gaps are usually too narrow, and its spin splittings have had only one test against measurement (Sakano et al., arXiv:1205.3005)."}, "notes": ["The bands, and so the gap, were made self-consistent with spin–orbit coupling, with no atom moved.", "The remaining notes are on the crystal's structure and ground state.", "The gap in r²SCAN+rVV10 is typically 20 to 30% too narrow, by our tests.", "With spin–orbit coupling a gap in r²SCAN+rVV10 is usually too narrow, so it needn't be nearer the real one than the gap without."], "values": {"r²SCAN_gap_without_the_coupling_eV": 1.42, "r²SCAN_gap_with_the_coupling_eV": 1.3, "valence_top_at": "Γ", "conduction_bottom_at": "Γ", "valence_split_off_energy_eV": 0.36, "valence_spin_splitting_meV": 5, "valence_spin_splitting_coefficient_α_eV_Å": 0.24, "conduction_spin_splitting_meV": 0, "conduction_spin_splitting_coefficient_α_eV_Å": "under 0.05"}, "measured": ["Measured on Li2HgGeSe4 (orthorhombic, Pmn21): band gap 2.27 eV."], "structure": {"cell": {"a": 5.803, "c": 11.484}, "sites": [["Li", "4d", 0, 0.5, 0.25], ["Hg", "2a", 0, 0, 0], ["Ge", "2b", 0, 0, 0.5], ["Se", "8i", 0.2258, 0.2258, 0.3725]], "relaxed_in": "r²SCAN+rVV10", "starting_structure": "a calculated one, made by putting other elements into a structure from the Materials Project or the Crystallography Open Database and relaxing it with the learned potential PET-OMat"}, "ground_state": {"method": "r²SCAN+rVV10", "program": "dft", "energy_above_hull_meV_per_atom": 0, "magnetic_order": "none"}, "notes_on_the_results": {"notes": ["Without the coupling, the valence edge at Γ has three levels within 99 meV. With it, the second pair of levels there lies 58 meV lower than the first, and the third 400 meV lower. That fits one threefold level which the crystal field has split, with a split-off energy of 361 meV, though the levels' orbitals weren't examined.", "Without the coupling, the conduction edge isn't a threefold level that lies clear of the other bands, so it gets no split-off energy.", "Spins at the valence edge: the band's two branches lie 5.4 meV apart. The edge lies 0.013 Å⁻¹ from Γ, where time reversal makes them meet, and under 1 meV higher than the band there. Near Γ they part by 2αk, with a linear coefficient α of 0.24 eV Å across [0 0 1] and next to nothing along it. The two branches carry next to no spin.", "Spins at the conduction edge: the band's two branches lie within 1 meV of each other. Near Γ they have no splitting that is linear in k, or one with a coefficient under 0.05 eV Å. The fit gives about 0.011, which is too small to be resolved here."]}, "run_times": {"this_property": ["r²SCAN single point, 2 runs (8 atoms): 11 s (75 k-points) and 17 s (200 k-points) on 4 vCPUs (Intel Xeon).", "r²SCAN single point with band energies, 2 runs (8 atoms, 75 k-points): 6 s (bands at 3 k-points) and 21 s (bands at 49 k-points) on 4 vCPUs.", "r²SCAN+SOC single point with band energies (8 atoms, 75 k-points, with a search for the band edges over many further k-points): 18 s on 16 vCPUs (AMD EPYC).", "Together these used 8.5 vCPU-minutes."]}}